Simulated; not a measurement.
{"formula": "ScZr3Fe8", "space_group": "R3m", "property": "magnetocrystalline anisotropy and orbital moments", "method": {"name": "r²SCAN with spin–orbit coupling, in the projected form, by second variation, summed by tetrahedra, without the spins' canting", "program": "dft", "known_error": "On 20 ferromagnetic metals in our tests, given their measured structures and orders, it had the measured easy direction for 16 and the anisotropy constant within a factor of two for 10, but another order can reverse its sign. r²SCAN has no unique form for spins that can tilt. On 60 random magnets with small cells, in the DFT code but with smearing, older PAW data and coarser k-meshes, the spin–orbit part in its multicollinear form, which we trust less, differed from the projected form's by a median of 21%, and had the other sign for 6."}, "notes": ["The anisotropy field is 2K/M, the magnetic hardness is √(K/μ₀M²), and the bound on the energy product is for a coercivity as large as that field.", "The anisotropy is for 0 K, and includes the dipolar energy. We haven't tested the orbital moments against measurements.", "An element's sites are numbered as they come in the structure.", "The remaining notes are on the crystal's structure and ground state.", "r²SCAN can give a metal moments that are too large, or that the real one lacks, and can choose the wrong order."], "structure": {"cell": {"a": 5.01, "c": 24.54}, "sites": [["Sc", "3a", 0, 0, 0], ["Zr", "3a", 0, 0, 0.1242], ["Zr", "3a", 0, 0, 0.5002], ["Zr", "3a", 0, 0, 0.626], ["Fe", "3a", 0, 0, 0.3128], ["Fe", "3a", 0, 0, 0.8126], ["Fe", "9b", 0.1664, 0.8336, 0.3959], ["Fe", "9b", 0.1666, 0.8334, 0.896]], "relaxed_in": "r²SCAN", "starting_structure": "a calculated one from the Alexandria database"}, "values": {"anisotropy_constant_MJ_per_m3": 0.052, "anisotropy_energy_meV_per_magnetic_atom": 0.0072, "easy_axis": "c", "direction_is_clear_of_the_k_point_error": true, "anisotropy_field_T": 0.14, "magnetic_hardness_parameter": 0.28, "bound_on_the_energy_product_kJ_per_m3": 87, "spin_magnetisation_T": 0.92, "orbital_moments_μB": {"spins along c": {"Sc": -0.003, "Zr1": -0.02, "Zr2": -0.018, "Zr3": -0.017, "Fe1": 0.04, "Fe2": 0.043, "Fe3": 0.043, "Fe4": 0.045}, "spins along a": {"Sc": -0.002, "Zr1": -0.018, "Zr2": -0.019, "Zr3": -0.02, "Fe1": 0.045, "Fe2": 0.043, "Fe3": 0.043, "Fe4": 0.043}}}, "ground_state": {"method": "r²SCAN", "program": "dft", "energy_above_hull_meV_per_atom": 0, "magnetic_order": "ferrimagnetic"}, "notes_on_the_results": {"notes": ["Spin–orbit coupling is added to the collinear state by second variation. In r²SCAN the spin moments within atomic spheres are Sc −0.65, Zr1 −0.76, Zr2 −0.75, Zr3 −0.79, Fe1 2.51, Fe2 2.52, Fe3 2.51, Fe4 2.52 μB. The magnetic atoms are taken to be those of Fe1, Fe2, Fe3 and Fe4.", "The easy axis is c. Spins at right angles to it, along a, cost 0.0072 meV per magnetic atom more, so K = 0.052 MJ/m³, to within about 0.018 from the k-points and how they are summed.", "In meV per magnetic atom, the energy along a less that along c is made of +0.0082 from spin–orbit coupling in second variation with smearing, −0.0011 from removing the smearing and +0.0000 from the dipolar fields between the atoms (without a sample's shape). Half the change in each element's spin–orbit energy is Sc −0.0009, Zr +0.0087, Fe +0.0005. That splits what two elements cause together equally between them, and would add up to the first part if second order were exact.", "Orbital moments are means over a site's atoms, projected on orthogonalised (Löwdin) atomic orbitals, in second variation, and positive where parallel to the atom's spin.", "The dipolar part is summed over the spin density of the run without spin–orbit coupling. It leaves out each atom's field on itself, taking an atom to be all the points that lie nearest to it.", "In its projected form, r²SCAN sees the spin density only along the direction that is being tested, so a tilt of the spins away from that direction has no exchange field. Symmetry lets the spins cant when they lie along some of these directions. The projected form leaves out the energy of that canting, which can exceed the whole anisotropy, and reverse its sign.", "The finest k-mesh has 2,048 points. The directions' energies are summed on it by tetrahedra, which have no smearing but converge more slowly with the k-mesh. The density, the spin and orbital moments and the elements' shares have a Gaussian smearing of 0.1 eV. The PAW data and the cutoff, of 561 eV, are the defaults of the DFT code."]}, "run_times": {"this_property": ["r²SCAN single point (12 atoms, 256 k-points, spin-polarised): 1.7 min on 4 vCPUs (Intel Xeon).", "NumPy and SciPy, dipolar sum over the spin density: 20 s on 4 vCPUs (Intel Xeon).", "r²SCAN single point with force-theorem magnetic anisotropy, continued from the converged state (12 atoms, 256 k-points, 2,048-point k-mesh for the non-self-consistent bands, spin-polarised): 19 min on 4 vCPUs (Intel Xeon).", "Together these used 86 vCPU-minutes."]}}